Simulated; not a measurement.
{"material": "amorphous In₅₀Zn₅₀ oxide", "family": "amorphous oxide semiconductors", "design": {"base": "Zn", "second": "In", "second_percent": 50, "third": null, "third_percent": 0, "fourth": null, "fourth_percent": 0}, "nominal_atomic_percent": {"In": 22.22, "O": 55.56, "Zn": 22.22}, "method": "One cell of this glass, which learned potentials quenched from the melt and DFT then relaxed. One cell's values scatter about the glass's. Springs kept the hot anions from pairing. So fast a quench leaves more disorder than a real glass has, and the composition may really crystallise or unmix. VASP then calculated the cells in r²SCAN+rVV10 at one k-point, without spin. A learned potential proposes how the ions follow a strain or a field, and directions in which it slides are pinned. That can leave one cell's modulus a fifth too high. The moduli are Voigt's averages, an upper bound. Neighbours are counted within 1.32 times the cation's usual distance to its three nearest anions, and their means are over the cations. The mean bond length averages each kind of bond's median. The formation energy is from the elements' crystals and molecules, with no correction. The electrons' responses are plain r²SCAN's. The spectrum is of independent electrons on a finer mesh, with the empty bands raised by HSE06's shift. Tauc's line is fitted where α is 30,000 to 200,000 per cm, and no gap is given where it ends well below the cells' lowest transitions. The index is at 633 nm, from ε∞ in a finite field, with that spectrum's dispersion.", "check_against_measurements": {"summary": "Against measurements on dense films and bulk glasses of oxides and oxynitrides, this method's mean error, and its root-mean-square error in a change, were: density 1% low and 5% (45 cases); Young's modulus 18% low and 21% (29 cases); index 1% high and 3% (34 cases); dielectric constant κ 3% low and 37% (76 cases); Tauc gap 13% low and 23% (31 cases, and 1 with no value). Over amorphous materials of all sorts, they were 1% high and 2% for 50 bond lengths, and 1% high and 13% for 53 coordination numbers. No formation energy or thermal conductivity was compared.", "properties": {"density": {"bar": "met", "least_change_taken_as_resolved": "12%"}, "Young's modulus": {"bar": "missed, with an error in a change of 21% (23% among films), against a bar of 11% and 64% for predicting no change", "least_change_taken_as_resolved": "26%"}, "refractive index": {"bar": "missed, with an error in a change of 4.1% among films, against a bar of 3.5% and 19% for predicting no change", "least_change_taken_as_resolved": "7%"}, "dielectric constant κ": {"bar": "missed, with an error in a change of 37% (45% among films), against a bar of 15% and 90% for predicting no change", "least_change_taken_as_resolved": "57%"}, "mean bond length": {"bar": "missed, with an error in a change of 2.7% among films, against a bar of 2% and 22% for predicting no change", "least_change_taken_as_resolved": "4%"}, "mean coordination number": {"bar": "missed, with an error in a change of 13% (15% among films), against a bar of 10% and 69% for predicting no change", "least_change_taken_as_resolved": "17%"}}}, "atoms_in_the_cell": {"In": 22, "O": 55, "Zn": 22}, "density_g_per_cm3": 6.337, "youngs_modulus_gpa": 96.145, "mean_coordination": 4.773, "mean_bond_length_angstrom": 2.08, "formation_energy_ev_per_atom": -1.673, "static_dielectric_constant": 14.276, "bulk_modulus_gpa": 96.721, "shear_modulus_gpa": 36.027, "hse06_gap_between_levels_at_gamma_ev": 2.132, "failures": [], "structure_from_the_learned_potential": {"cubic_cell_side_angstrom": 10.871, "positions_angstrom": {"In": [[6.41, 6.578, 6.75], [4.271, 3.837, 6.406], [1.695, 3.552, 9.023], [0.972, 8.674, 6.523], [6.43, 9.328, 4.316], [4.199, 9.011, 6.725], [10.125, 0.911, 1.373], [5.264, 6.032, 3.763], [7.191, 1.805, 2.314], [7.953, 9.233, 1.213], [2.322, 9.656, 1.078], [8.671, 5.891, 2.128], [9.806, 5.401, 7.218], [10.341, 3.905, 3.934], [9.999, 2.134, 6.935], [9.411, 3.396, 10.266], [4.599, 1.095, 4.84], [7.497, 3.499, 5.239], [9.411, 10.662, 4.734], [5.848, 9.189, 9.596], [3.762, 6.135, 8.751], [4.433, 1.406, 8.74]], "O": [[10.828, 3.884, 5.985], [10.201, 4.824, 1.038], [6.732, 5.46, 5.083], [5.584, 2.875, 5.071], [8.205, 8.913, 5.384], [8.631, 0.049, 2.768], [0.178, 2.367, 2.733], [9.88, 7.28, 10.158], [5.598, 10.472, 5.954], [5.243, 7.759, 5.22], [9.103, 7.937, 2.383], [3.647, 5.05, 4.841], [6.087, 8.721, 2.353], [1.385, 7.875, 1.699], [6.617, 5.757, 1.992], [0.738, 10.549, 2.273], [1.302, 10.041, 10.07], [2.113, 5.434, 10.172], [2.516, 10.004, 5.975], [4.876, 5.716, 10.534], [2.769, 3.652, 1.718], [2.606, 7.847, 7.835], [8.351, 3.188, 3.416], [2.76, 1.894, 4.333], [3.411, 2.671, 9.925], [1.282, 5.064, 3.75], [3.75, 1.837, 6.825], [9.39, 1.621, 8.893], [8.448, 1.99, 0.623], [7.423, 10.013, 8.395], [5.446, 4.909, 7.754], [8.277, 6.872, 7.685], [1.089, 1.823, 7.912], [4.259, 10.249, 8.587], [5.267, 7.692, 8.105], [6.998, 7.817, 10.722], [0.174, 0.957, 5.363], [10.79, 8.974, 4.614], [9.411, 10.266, 0.007], [10.635, 4.567, 8.959], [5.656, 2.835, 1.34], [9.299, 5.707, 4.1], [7.687, 4.665, 10.022], [10.409, 9.456, 7.794], [4.002, 8.653, 0.002], [2.611, 4.749, 7.451], [3.892, 6.465, 2.274], [0.428, 2.312, 10.751], [3.533, 0.383, 1.511], [6.541, 10.628, 0.22], [5.904, 0.408, 3.34], [6.44, 1.845, 8.533], [0.237, 6.708, 6.217], [8.303, 1.271, 5.87], [8.338, 3.851, 7.112]], "Zn": [[1.97, 1.003, 6.355], [6.992, 0.544, 7.105], [6.884, 3.732, 8.473], [8.618, 8.855, 7.421], [7.949, 0.62, 9.866], [2.016, 6.491, 2.771], [9.561, 7.457, 4.734], [8.124, 6.602, 9.73], [10.445, 9.03, 9.74], [0.341, 0.778, 9.392], [0.319, 6.018, 10.475], [0.897, 3.541, 1.335], [5.331, 7.28, 0.972], [2.799, 9.101, 9.3], [3.407, 5.186, 0.765], [2.825, 3.72, 3.643], [1.264, 0.96, 3.629], [10.836, 8.75, 2.642], [5.203, 10.387, 1.642], [6.198, 4.458, 0.496], [3.868, 2.194, 0.942], [1.598, 5.304, 5.779]]}}, "structure_relaxed_by_dft": {"cubic_cell_side_angstrom": 10.828, "positions_angstrom": {"In": [[6.405, 6.578, 6.718], [4.265, 3.842, 6.377], [1.691, 3.549, 9.003], [0.982, 8.662, 6.468], [6.422, 9.304, 4.295], [4.195, 8.997, 6.689], [10.1, 0.89, 1.357], [5.207, 6.05, 3.747], [7.159, 1.771, 2.286], [7.917, 9.18, 1.22], [2.292, 9.57, 1.072], [8.6, 5.802, 2.174], [9.792, 5.393, 7.194], [10.316, 3.846, 3.932], [9.967, 2.134, 6.907], [9.388, 3.387, 10.235], [4.588, 1.095, 4.829], [7.465, 3.517, 5.182], [9.384, 10.612, 4.717], [5.818, 9.163, 9.566], [3.749, 6.133, 8.725], [4.428, 1.419, 8.723]], "O": [[10.826, 3.867, 5.974], [10.156, 4.801, 1.058], [6.682, 5.462, 5.046], [5.546, 2.9, 4.984], [8.177, 8.875, 5.378], [8.592, 0.025, 2.756], [0.184, 2.316, 2.719], [9.845, 7.254, 10.086], [5.602, 10.445, 5.939], [5.214, 7.756, 5.193], [9.017, 7.857, 2.421], [3.6, 5.07, 4.836], [6.053, 8.66, 2.351], [1.299, 7.777, 1.583], [6.552, 5.702, 2.007], [0.727, 10.455, 2.264], [1.292, 10.003, 10.037], [2.115, 5.43, 10.153], [2.532, 9.988, 5.888], [4.876, 5.69, 10.478], [2.776, 3.634, 1.73], [2.593, 7.827, 7.774], [8.316, 3.196, 3.351], [2.743, 1.886, 4.34], [3.389, 2.653, 9.916], [1.25, 5.023, 3.715], [3.775, 1.846, 6.806], [9.36, 1.62, 8.851], [8.423, 1.973, 0.614], [7.394, 9.982, 8.38], [5.442, 4.911, 7.718], [8.265, 6.859, 7.646], [1.107, 1.822, 7.882], [4.245, 10.224, 8.546], [5.257, 7.678, 8.073], [6.975, 7.792, 10.679], [0.175, 0.954, 5.336], [10.756, 8.924, 4.582], [9.369, 10.207, 0.017], [10.6, 4.552, 8.931], [5.626, 2.786, 1.312], [9.245, 5.637, 4.146], [7.668, 4.643, 10.001], [10.388, 9.484, 7.739], [3.975, 8.624, 10.823], [2.621, 4.737, 7.448], [3.835, 6.476, 2.265], [0.44, 2.299, 10.709], [3.465, 0.353, 1.584], [6.5, 10.595, 0.243], [5.874, 0.399, 3.323], [6.438, 1.845, 8.526], [0.261, 6.694, 6.2], [8.271, 1.283, 5.821], [8.314, 3.857, 7.059]], "Zn": [[1.976, 1.032, 6.316], [6.984, 0.561, 7.08], [6.871, 3.737, 8.433], [8.596, 8.839, 7.406], [7.904, 0.64, 9.829], [1.953, 6.444, 2.717], [9.51, 7.41, 4.719], [8.087, 6.572, 9.687], [10.397, 9.0, 9.68], [0.341, 0.763, 9.336], [0.339, 6.034, 10.503], [0.906, 3.524, 1.345], [5.315, 7.239, 0.963], [2.774, 9.087, 9.231], [3.416, 5.157, 0.77], [2.809, 3.705, 3.648], [1.291, 0.907, 3.604], [10.758, 8.669, 2.608], [5.149, 10.324, 1.646], [6.167, 4.416, 0.487], [3.828, 2.144, 0.967], [1.616, 5.297, 5.757]]}}, "run_times": ["melt and quench on the learned potential PET-MAD-S 1.6 (with VASP's single points, to correct its pressure), 6 runs (99 atoms): 1,828 to 5,951 s each on 16 vCPUs (AMD EPYC, Intel Xeon).", "r²SCAN+rVV10 relaxation in VASP, 6 runs (99 atoms): 736 to 3,564 s each on 16 vCPUs (AMD EPYC, Intel Xeon).", "r²SCAN response to a field in VASP, 4 runs (99 atoms): 2,212 to 4,631 s each on 16 vCPUs (AMD EPYC, Intel Xeon).", "r²SCAN response to a field in VASP (again, by damped steps, as the Born charges had missed their sum rule) (99 atoms): 7,559 s on 16 vCPUs (AMD EPYC).", "r²SCAN+rVV10 force constants in VASP, 4 runs (99 atoms): 1,442 to 2,506 s each on 16 vCPUs (AMD EPYC, Intel Xeon).", "r²SCAN+rVV10 elastic constants in VASP, 5 runs (99 atoms): 2,364 to 4,669 s each on 16 vCPUs (AMD EPYC).", "HSE06 levels in VASP, 4 runs (99 atoms): 217 to 400 s each on 16 vCPUs (AMD EPYC, Intel Xeon).", "r²SCAN optical spectrum in VASP, 4 runs (99 atoms): 1,477 to 2,741 s each on 16 vCPUs (AMD EPYC, Intel Xeon).", "r²SCAN+rVV10 elastic constants in VASP, with no result: 3,139 s on 16 vCPUs (AMD EPYC)."]}